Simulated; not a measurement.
{"material": "I4/m Hf₅Te₄(110) on P6₃/mmc TiSe(10-10)", "family": "joints between two conductors", "design": {"substrate": "TiSe", "film": "Hf5Te4", "fit": 1}, "method": "One abrupt interface between two stoichiometric slabs in vacuum, at 0 K, with the film strained to the substrate. Indices are on the axes of each space group's standard setting. Each crystal was relaxed beforehand in r²SCAN+rVV10 in VASP. The learned potential PET-MAD ranked its faces and endings, and with D3 chose the arrangement, and but for magnetic metals and some other magnets set the film's thinning and inner displacements and each slab's far face, which DFT holds as they are. r²SCAN+rVV10 in our DFT code (PAW, 480 eV, dipole correction) relaxed up to 6 Å on each side of the interface, and the same atoms of each slab alone, for up to three pairs of endings. The values are those of the pair with the highest work of separation less the cost of its two cuts, which is the potential's less what the bare slabs gain in DFT.", "check_against_measurements": {"summary": "The works were compared with published values for 30 pairs. The 6 pairs of solid elements, whose values rest on estimated surface energies, were 0.27 J/m² off (root mean square), but the 24 of a metal on a carbide, nitride or boride, mostly measured as liquid drops and then raised by 28% (the median by which the solid metals' calculated surface energies exceed their liquids' measured surface tensions), were 1.3 J/m² too high on average, and their differences hardly beat predicting none (1.15 against 1.26 J/m²). The work functions of 41 faces, nearly all of elements, were 0.31 eV off, and 0.11 eV too low on average. Works between other compounds, and the distance, are unchecked. About a fifth of the library was added after this comparison: most of its magnets, ordered alloys and semimetals, every crystal of over 24 atoms, and those with Pr, Nd or a noble gas.", "properties": {"work of separation": {"bar": "missed, with an error in a change of 1.18 J/m², against a bar of 0.45 and 1.44 for predicting no change", "least_change_taken_as_resolved": "1.45 J/m²"}, "contact potential": {"bar": "missed, with an error in a change of 0.41 eV, against a bar of 0.30 and 0.82 for predicting no change", "least_change_taken_as_resolved": "0.45 eV"}}}, "warnings": ["Nothing tests how far the two crystals would react in time, or whether this interface could be grown. Other faces, endings or oxygen contents can give very different values."], "caution": "Some of these results are doubtful; see the notes after them.", "substrate": {"formula": "TiSe", "space_group": "P6_3/mmc", "lattice_lengths_A": [3.415, 3.415, 6.753], "face": "(10-10)", "cells_in_the_ending": 1, "outer_planes_before_relaxing": "Se, Ti₂ at 1.0 Å, Se at 2.0 Å, Se at 3.0 Å", "on_the_relaxed_bare_face": "each element's outermost atom lies at a depth of 0.0 Å for Se and 1.2 Å for Ti", "bare_work_function_eV": 3.94}, "film": {"formula": "Hf5Te4", "space_group": "I4/m", "lattice_lengths_A": [10.664, 10.664, 3.773], "face": "(110)", "cells_in_the_ending": 1, "outer_planes_before_relaxing": "HfTe, Te at 0.8 Å, Hf at 2.1 Å, Hf at 2.5 Å", "on_the_relaxed_bare_face": "each element's outermost atom lies at a depth of 0.0 Å for Te and 0.4 Å for Hf", "note": "The lattice lengths are the unstrained crystal's, and the bare levels the strained film's.", "bare_work_function_eV": 3.52}, "fit": "4 cells of Hf₅Te₄(110) on 5 of TiSe(10-10), with [001] along [1-21-3], in 115.3 Å² and 152 atoms; the film is strained by +1.2% and +0.1% in the plane and −0.3% along its normal", "values": {"work_of_separation_J_per_m2": 0.64, "shortest_distance_across_A": 2.63, "contact_potential_eV": -0.43}, "standard_errors": {}, "definitions": {"work_of_separation_J_per_m2": "The energy to part the interface into two relaxed slabs, with the film still strained.", "shortest_distance_across_A": "The shortest distance between an atom of the substrate and one of the film.", "contact_potential_eV": "The film's work function less the substrate's, on the bare faces that join."}, "search": ["the learned potential PET-MAD, with D3's dispersion, relaxed 32 placings, and has a work of separation of 0.73 J/m² for this one", "TiSe ends, before relaxing and in one cell of its face, in Se, Ti₂ at 1.0 Å, Se at 2.0 Å, Se at 3.0 Å", "Hf₅Te₄ ends, before relaxing and in one cell of its face, in HfTe, Te at 0.8 Å, Hf at 2.1 Å, Hf at 2.5 Å"], "other_endings": [], "bonding": "shortest distance across 2.63 Å (Hf–Se, the film's atom first); contacts within 1.17 times their covalent radii and 0.7 Å of both atoms' shortest: Hf–Se 4.3 per nm² at 2.63–3.38 Å, Te–Se 0.9 per nm² at 3.01 Å, Te–Ti 1.7 per nm² at 3.08–3.29 Å, Hf–Ti 4.3 per nm² at 3.18–3.61 Å", "structure": {"cell_A": [[3.415, 6.753, 0.0], [-13.659, 6.753, 0.0], [0.0, 0.0, 40.32]], "symbols": "Se Ti Ti Se Se Ti Ti Se Se Ti Ti Se Se Ti Ti Se Se Ti Ti Se Se Ti Ti Se Se Ti Ti Se Se Ti Ti Se Se Ti Ti Se Se Ti Ti Se Se Ti Ti Se Se Ti Ti Se Se Ti Ti Se Se Ti Ti Se Se Ti Ti Se Se Ti Ti Se Se Ti Ti Se Se Ti Ti Se Se Ti Ti Se Se Ti Ti Se Te Hf Te Hf Hf Hf Te Hf Te Te Hf Te Hf Hf Hf Te Hf Te Te Hf Te Hf Hf Hf Te Hf Te Te Hf Te Hf Hf Hf Te Hf Te Te Hf Te Hf Hf Hf Te Hf Te Te Hf Te Hf Hf Hf Te Hf Te Te Hf Te Hf Hf Hf Te Hf Te Te Hf Te Hf Hf Hf Te Hf Te", "substrate_atoms": 80, "positions_from_the_learned_potential_A": [[-10.25, 8.44, 7.4], [-8.54, 6.95, 8.68], [-8.54, 9.93, 8.68], [-10.24, 5.07, 9.27], [-8.54, 8.44, 10.59], [-6.83, 6.71, 11.39], [-6.83, 10.17, 11.39], [-8.54, 11.82, 12.4], [-10.25, 8.5, 13.4], [-8.55, 6.81, 14.27], [-8.44, 10.14, 14.42], [-10.2, 5.19, 15.32], [-8.55, 8.47, 16.36], [-9.91, 6.82, 17.67], [-10.22, 10.22, 17.21], [-8.43, 11.96, 18.07], [-6.83, 8.44, 7.4], [-5.12, 6.95, 8.68], [-5.12, 9.93, 8.68], [-6.83, 5.07, 9.27], [-5.13, 8.44, 10.59], [-3.42, 6.71, 11.39], [-6.83, 3.42, 11.39], [-8.54, 5.07, 12.4], [-6.79, 8.46, 13.4], [-5.05, 6.78, 14.36], [-5.15, 10.13, 14.46], [-6.86, 5.18, 15.27], [-5.12, 8.36, 16.48], [-7.01, 6.72, 17.33], [-6.89, 10.2, 17.08], [-8.52, 4.75, 18.29], [-3.42, 8.44, 7.4], [-1.71, 6.95, 8.68], [-5.12, 3.18, 8.68], [-3.42, 5.07, 9.27], [-1.71, 8.44, 10.59], [-0.0, 6.71, 11.39], [-3.42, 3.42, 11.39], [-5.12, 5.07, 12.4], [-3.43, 8.47, 13.4], [-1.8, 6.77, 14.38], [-5.2, 3.36, 14.44], [-3.42, 4.99, 15.32], [-1.71, 8.36, 16.45], [-3.36, 6.57, 17.22], [-6.76, 3.44, 17.01], [-5.27, 5.14, 18.18], [-0.0, 1.69, 7.4], [-11.95, 6.95, 8.68], [-11.95, 9.93, 8.68], [-10.24, 11.82, 9.27], [-11.96, 8.44, 10.59], [-10.25, 6.71, 11.39], [-10.25, 10.17, 11.39], [1.71, 5.07, 12.4], [0.0, 1.7, 13.39], [-11.96, 6.79, 14.29], [1.65, 3.33, 14.48], [-10.23, 11.8, 15.25], [-11.86, 8.33, 16.47], [3.29, 6.67, 17.09], [0.2, 3.44, 17.0], [1.71, 5.1, 18.32], [-0.0, 8.44, 7.4], [1.7, 6.95, 8.68], [-1.71, 3.18, 8.68], [-0.0, 5.07, 9.27], [-1.71, 1.69, 10.59], [-10.25, 13.46, 11.39], [-0.0, 3.42, 11.39], [-1.71, 5.07, 12.4], [-3.44, 1.7, 13.42], [1.75, 6.82, 14.41], [-1.65, 3.35, 14.37], [-0.0, 5.15, 15.25], [-1.73, 1.76, 16.47], [0.04, 6.67, 17.26], [-3.63, 3.43, 17.38], [-1.6, 4.82, 18.25], [-5.58, 11.09, 32.92], [-0.66, 8.68, 32.48], [-3.43, 7.95, 32.19], [-5.74, 9.06, 30.83], [-2.82, 3.41, 30.31], [-2.46, 9.58, 29.94], [-4.81, 10.7, 28.62], [-7.55, 9.97, 27.95], [-2.7, 7.58, 27.84], [-6.35, 9.38, 25.38], [-1.5, 6.99, 25.26], [-2.53, 9.65, 24.7], [-4.9, 10.73, 23.29], [-0.25, 8.49, 22.85], [-3.3, 8.04, 22.49], [-5.68, 9.03, 21.04], [-6.82, 11.62, 20.3], [-1.71, 9.23, 20.26], [0.4, 6.03, 32.92], [-8.35, 10.36, 32.48], [-11.12, 9.64, 32.19], [0.23, 3.99, 30.83], [-7.09, 11.85, 30.31], [-10.15, 11.27, 29.94], [1.16, 5.64, 28.62], [-1.58, 4.91, 27.95], [-10.38, 9.27, 27.84], [-0.38, 4.31, 25.38], [-9.18, 8.68, 25.26], [-10.22, 11.31, 24.62], [1.13, 5.75, 23.27], [-7.93, 10.12, 22.86], [-11.05, 9.47, 22.54], [0.36, 3.9, 21.2], [-0.7, 6.46, 20.3], [-9.62, 10.79, 20.56], [-7.29, 7.72, 32.92], [-2.37, 5.3, 32.48], [-5.14, 4.57, 32.19], [-7.45, 5.68, 30.83], [-1.11, 6.79, 30.31], [-4.17, 6.2, 29.94], [-6.52, 7.33, 28.62], [-9.26, 6.59, 27.95], [-4.41, 4.21, 27.84], [-8.06, 6.0, 25.38], [-3.21, 3.61, 25.26], [-4.24, 6.25, 24.58], [-6.59, 7.43, 23.3], [-1.91, 5.15, 22.85], [-5.02, 4.44, 22.43], [-7.36, 5.69, 21.17], [-8.34, 8.24, 20.18], [-3.56, 6.05, 20.56], [-1.31, 2.65, 32.92], [-10.05, 6.99, 32.48], [-9.41, 13.01, 32.19], [1.94, 7.37, 30.83], [-8.8, 8.48, 30.31], [-11.85, 7.89, 29.94], [-0.54, 2.26, 28.62], [0.13, 8.28, 27.95], [-8.67, 12.65, 27.84], [1.33, 7.69, 25.38], [-7.48, 12.05, 25.26], [-11.97, 7.89, 24.7], [-0.64, 2.26, 23.31], [-9.67, 6.78, 22.83], [-9.29, 12.97, 22.41], [2.02, 7.4, 21.0], [-2.36, 3.38, 20.45], [-11.2, 7.61, 20.31]], "relaxed_positions_A": [[-10.25, 8.44, 7.4], [-8.54, 6.95, 8.68], [-8.54, 9.93, 8.68], [-10.24, 5.07, 9.27], [-8.54, 8.44, 10.59], [-6.83, 6.71, 11.39], [-6.83, 10.17, 11.39], [-8.54, 11.82, 12.4], [-10.26, 8.45, 13.41], [-8.56, 6.79, 14.41], [-8.52, 10.12, 14.45], [-10.22, 5.07, 15.37], [-8.58, 8.47, 16.36], [-9.99, 6.78, 17.62], [-10.22, 10.2, 17.27], [-8.49, 11.97, 18.12], [-6.83, 8.44, 7.4], [-5.12, 6.95, 8.68], [-5.12, 9.93, 8.68], [-6.83, 5.07, 9.27], [-5.13, 8.44, 10.59], [-3.42, 6.71, 11.39], [-6.83, 3.42, 11.39], [-8.54, 5.07, 12.4], [-6.81, 8.44, 13.42], [-5.05, 6.77, 14.43], [-5.09, 10.1, 14.47], [-6.86, 5.15, 15.32], [-5.13, 8.4, 16.5], [-7.08, 6.76, 17.41], [-6.97, 10.13, 17.3], [-8.54, 4.77, 18.32], [-3.42, 8.44, 7.4], [-1.71, 6.95, 8.68], [-5.12, 3.18, 8.68], [-3.42, 5.07, 9.27], [-1.71, 8.44, 10.59], [-0.0, 6.71, 11.39], [-3.42, 3.42, 11.39], [-5.12, 5.07, 12.4], [-3.42, 8.44, 13.4], [-1.82, 6.75, 14.47], [-5.23, 3.35, 14.52], [-3.43, 4.96, 15.32], [-1.71, 8.38, 16.47], [-3.32, 6.6, 17.14], [-6.71, 3.48, 17.11], [-5.22, 5.24, 18.2], [-0.0, 1.69, 7.4], [-11.95, 6.95, 8.68], [-11.95, 9.93, 8.68], [-10.24, 11.82, 9.27], [-11.96, 8.44, 10.59], [-10.25, 6.71, 11.39], [-10.25, 10.17, 11.39], [1.71, 5.07, 12.4], [0.01, 1.68, 13.41], [-11.98, 6.76, 14.39], [1.65, 3.33, 14.53], [-10.24, 11.78, 15.29], [-11.89, 8.35, 16.5], [3.27, 6.68, 17.09], [0.23, 3.45, 17.08], [1.7, 5.11, 18.37], [-0.0, 8.44, 7.4], [1.7, 6.95, 8.68], [-1.71, 3.18, 8.68], [-0.0, 5.07, 9.27], [-1.71, 1.69, 10.59], [-10.25, 13.46, 11.39], [-0.0, 3.42, 11.39], [-1.71, 5.07, 12.4], [-3.43, 1.69, 13.45], [1.78, 6.81, 14.54], [-1.63, 3.35, 14.39], [-0.0, 5.12, 15.29], [-1.74, 1.79, 16.52], [0.02, 6.67, 17.3], [-3.68, 3.45, 17.43], [-1.64, 4.84, 18.27], [-5.57, 11.13, 33.02], [-0.65, 8.71, 32.58], [-3.42, 7.98, 32.29], [-5.73, 9.09, 30.93], [-2.81, 3.44, 30.41], [-2.45, 9.61, 30.04], [-4.8, 10.74, 28.72], [-7.54, 10.0, 28.05], [-2.69, 7.62, 27.94], [-6.34, 9.41, 25.48], [-1.49, 7.02, 25.36], [-2.53, 9.69, 24.8], [-4.88, 10.79, 23.37], [-0.25, 8.5, 22.94], [-3.26, 8.11, 22.57], [-5.67, 9.08, 21.16], [-6.83, 11.62, 20.33], [-1.61, 9.2, 20.26], [0.41, 6.06, 33.02], [-8.33, 10.4, 32.58], [-11.11, 9.67, 32.29], [0.25, 4.03, 30.93], [-7.08, 11.89, 30.41], [-10.13, 11.3, 30.04], [1.18, 5.67, 28.72], [-1.57, 4.94, 28.05], [-10.37, 9.3, 27.94], [-0.37, 4.35, 25.48], [-9.17, 8.71, 25.36], [-10.2, 11.35, 24.7], [1.17, 5.79, 23.35], [-7.92, 10.17, 22.96], [-11.04, 9.5, 22.65], [0.4, 3.9, 21.32], [-0.7, 6.39, 20.38], [-9.62, 10.86, 20.68], [-7.28, 7.75, 33.02], [-2.36, 5.33, 32.58], [-5.13, 4.61, 32.29], [-7.44, 5.71, 30.93], [-1.1, 6.82, 30.41], [-4.16, 6.23, 30.04], [-6.51, 7.36, 28.72], [-9.25, 6.63, 28.05], [-4.39, 4.24, 27.94], [-8.05, 6.03, 25.48], [-3.2, 3.65, 25.36], [-4.23, 6.28, 24.62], [-6.59, 7.45, 23.39], [-1.88, 5.19, 22.95], [-5.07, 4.43, 22.49], [-7.37, 5.76, 21.23], [-8.28, 8.36, 20.16], [-3.58, 6.08, 20.68], [-1.3, 2.68, 33.02], [-10.04, 7.02, 32.58], [-9.4, 13.05, 32.29], [1.95, 7.4, 30.93], [-8.79, 8.51, 30.41], [-11.84, 7.92, 30.04], [-0.53, 2.29, 28.72], [0.14, 8.32, 28.05], [-8.66, 12.68, 27.94], [1.34, 7.72, 25.48], [-7.47, 12.09, 25.36], [-11.95, 7.92, 24.8], [-0.63, 2.26, 23.4], [-9.64, 6.8, 22.91], [-9.28, 13.05, 22.51], [1.99, 7.46, 21.06], [-2.31, 3.46, 20.51], [-11.12, 7.64, 20.35]], "largest_force_eV_per_A": 0.079}, "notes_on_the_results": {"warnings": ["The calculated cell of TiSe differs in shape from its measured one by over 5%, so the fit and the strains may not be the real crystal's."]}, "run_times": ["structure search with the learned potential PET-MAD and D3 (152 atoms): 210 s on 16 vCPUs (AMD EPYC).", "r²SCAN+rVV10 relaxation of a slab in our DFT code, 3 runs (72 to 152 atoms): 161 to 1,783 s each on 16 vCPUs (Intel Xeon).", "r²SCAN+rVV10 single point of a slab in our DFT code, 3 runs (72 to 152 atoms): 93 to 482 s each on 16 vCPUs (Intel Xeon)."]}